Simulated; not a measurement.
{"formula": "V2MnFe", "space_group": "Fm-3m", "property": "plasma frequency and Fermi velocity", "method": {"name": "r²SCAN", "program": "The DFT code and BoltzTraP2 26.3.1", "known_error": "In our tests on 28 metals, its plasma frequencies missed the measured ones by 13% in the median and were mostly too high, most of all in the magnets Fe and FeSn, at 1.7 and 2.6 times the measured."}, "notes": ["BoltzTraP2 interpolated the bands from 145 irreducible k-points. The sums over the Fermi surface are at 300 K, without spin–orbit coupling. The plasma frequency is Drude's, unscreened. All electrons are taken to have one mean free path λ, which isn't calculated. Correlations that make electrons heavier are left out.", "These are the figures of the magnetic order that is given, and can change much with that order.", "The remaining notes are on the crystal's structure and ground state.", "r²SCAN puts the magnetic metals Cr, Fe and Co too low in energy beside many of their compounds, so one that has been made can seem unstable, most of all where that element is among its competing phases.", "r²SCAN can give a metal moments that are too large, or that the real one lacks, and can choose the wrong order.", "r²SCAN's large moments on V made several metals' volumes over 5% too large in our tests."], "values": {"plasma_frequency_eV": 4.56, "rms_fermi_velocity_1e5_m_per_s": 5.19, "resistivity_times_mean_free_path_1e-16_ohm_m2": 12.9, "spin_polarisation_of_current_percent": 86}, "structure": {"cell": {"a": 5.961}, "sites": [["V", "8c", 0.25, 0.25, 0.25], ["Mn", "4a", 0, 0, 0], ["Fe", "4b", 0.5, 0.5, 0.5]], "relaxed_in": "r²SCAN", "starting_structure": "a calculated one from the Materials Project"}, "ground_state": {"method": "r²SCAN", "program": "dft", "energy_above_hull_meV_per_atom": 15, "magnetic_order": "ferrimagnetic"}, "notes_on_the_results": {"notes": ["The mean plasma frequency is 4.40 eV for the majority spin and 1.19 eV for the minority spin, which add in squares. In these sums the two spins have 0.31 and 0.08 states per eV and atom, with root-mean-square velocities of 5.61 and 3.01 × 10⁵ m/s. With one relaxation time, the current's spin polarisation is 86%, in favour of the majority spin."]}, "run_times": {"this_property": ["r²SCAN single point with band energies, 3 runs (4 atoms, 16×16×16 k-mesh, spin-polarised): from 16 s (bands at 56 k-points) to 24 s (bands at 320 k-points) on 4 vCPUs (AMD EPYC), summing to 58 s.", "BoltzTraP2, band interpolation and Boltzmann transport, 2 runs (4 atoms, 10 bands): 12 s (56 irreducible k-points) and 12 s (145 irreducible k-points) on 4 vCPUs (Intel Xeon).", "Together these used 5.5 vCPU-minutes."]}}